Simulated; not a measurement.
{"formula": "Ba12Pt2Ag5", "space_group": "C2/m", "property": "electric field gradients and quadrupole couplings", "method": {"name": "r²SCAN", "program": "dft", "known_error": "These runs use's own PAW data, which differ from the ground state's."}, "notes": ["The gradients are for atoms at rest. Vzz is the tensor's principal value of largest size. A coupling is the size of eQVzz/h, for the isotope's tabulated quadrupole moment Q (Stone, IAEA, INDC(NDS)-0833, 2021). A site's number counts its element's sites in the structure's order.", "Spin–orbit coupling is left out, which can move the gradients at and beside Pt. In our tests it moved some heavy elements' by next to nothing, and Bi's in Bi₂Se₃ by over half.", "We haven't compared a gradient at Pt with measurement, so the known error doesn't cover it."], "caution": "Some of these results are doubtful; see the notes after them.", "values": {"sites": {"Ba1": {"Vzz_1e21_V_per_m2": 7.18, "asymmetry": 0.66, "isotope": "137Ba", "quadrupole_coupling_size_MHz": 41.0, "highest_NQR_line_MHz": 21.9}, "Ba2": {"Vzz_1e21_V_per_m2": -1.95, "asymmetry": 0.05, "isotope": "137Ba", "quadrupole_coupling_size_MHz": 11.2, "highest_NQR_line_MHz": 5.58}, "Ba3": {"Vzz_1e21_V_per_m2": -2.31, "asymmetry": 0.82, "isotope": "137Ba", "quadrupole_coupling_size_MHz": 13.2, "highest_NQR_line_MHz": 7.29}, "Ba4": {"Vzz_1e21_V_per_m2": -2.66, "asymmetry": 0.73, "isotope": "137Ba", "quadrupole_coupling_size_MHz": 15.2, "highest_NQR_line_MHz": 8.23}, "Pt": {"Vzz_1e21_V_per_m2": 3.97, "asymmetry": 0.05, "Vzz_axis": "at 14° to its shortest bond (to Ba)"}, "Ag1": {"Vzz_1e21_V_per_m2": -5.91, "asymmetry": 0.25}, "Ag2": {"Vzz_1e21_V_per_m2": -2.86, "asymmetry": 0.26}, "Ag3": {"Vzz_1e21_V_per_m2": 1.5, "asymmetry": 0.21}}}, "structure": {"cell": {"a": 18.896, "b": 8.924, "c": 10.643, "beta": 106.02}, "sites": [["Ba", "4i", 0.0109, 0, 0.8098], ["Ba", "4i", 0.4978, 0, 0.2085], ["Ba", "8j", 0.1484, 0.247, 0.5648], ["Ba", "8j", 0.1698, 0.2629, 0.0974], ["Pt", "4g", 0, 0.2554, 0], ["Ag", "2c", 0, 0, 0.5], ["Ag", "4i", 0.3014, 0, 0.64], ["Ag", "4i", 0.3112, 0, 0.1634]], "relaxed_in": "r²SCAN", "starting_structure": "a calculated one from the Alexandria database"}, "ground_state": {"method": "r²SCAN", "program": "dft", "energy_above_hull_meV_per_atom": 51, "magnetic_order": "none", "kind_of_order_is_decided_in_this_method": false}, "notes_on_the_results": {"notes": ["By Löwdin's projections in the DFT code, Pt's d orbitals hold 9.17 electrons, and dxy + dx²−y² − (dxz + dyz)/2 − dz² is +0.02, with z along the axis of Vzz. These counts move charge from anions to cations, so they compare only between sites with like neighbours, and to about 0.03 electron. A positive imbalance makes Vzz more positive, but uneven p orbitals, which aren't counted, often outweigh it.", "The gradient at Pt is what is left of large parts that cancel.", "At Ba1, Ba2, Ba3, Ba4, Ag1, Ag2 and Ag3, a coarser mesh of k-points may change the gradient by up to a quarter, or by 0.04 × 10²¹ V/m² where it is small.", "Where the asymmetry is near 1, Vzz's sign and axis say little."]}, "run_times": {"this_property": ["r²SCAN single point with electric field gradients (19 atoms, 240 k-points): 1.9 min on 16 vCPUs (Intel Xeon).", "r²SCAN single point with electric field gradients on a coarser k-mesh as a check (19 atoms, 120 k-points): 2.9 min on 4 vCPUs (Intel Xeon).", "r²SCAN single point (19 atoms, 120 k-points): 72 s on 16 vCPUs (Intel Xeon).", "Together these used 61 vCPU-minutes."]}}